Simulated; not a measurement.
{"series": "Al0.67Sc0.33N with 2 X on cation sites and 2 Hf on cation sites, in a cell of 48 formula units, stress-free", "what_changes": "the element X", "about": "These values are gathered from the members' own records, and the series may have further members that aren't given here. A pair of members is compared in the methods that have both. The methods disagree on it if two put it in opposite orders, each by more than any stated margin, and it's otherwise too close to tell if one is within that margin. Signs are counted likewise. A percentage is null where the mean size is within the margin. Agreement between methods doesn't show that they're right.", "quantities": [{"quantity": "the rock salt phase's energy over the wurtzite phase's, in meV per formula unit"}, {"quantity": "the wurtzite phase's gap, in eV", "methods_and_checks": ["DFT, from structures that the learned potential PET-MAD proposed. Each semilocal functional has its own relaxations, and any other method is a single point on those of r²SCAN+rVV10. The gap counts a defect's level. The nearest checks against measurements follow. The HSE06 gap, against AlScN, AlBN, AlYN and ZnMgO films: 12% off on 13 values (mark 10%); the changes are 39% off; 7 of 8 go the right way. This missed our marks."], "agreement": {"margin": 0.03, "all methods": {"on_each_pair's_order": {"agree": 3, "disagree": 0}}, "r²SCAN against r²SCAN+rVV10": {"on_each_pair's_order": {"agree": 3, "disagree": 0}, "mean_difference": 0.0233, "mean_absolute_difference_as_percent_of_the_mean_size": 0.7}, "PBEsol against r²SCAN+rVV10": {"on_each_pair's_order": {"agree": 3, "disagree": 0}, "mean_difference": -0.417, "mean_absolute_difference_as_percent_of_the_mean_size": 12.6}, "HSE06 against r²SCAN+rVV10": {"on_each_pair's_order": {"agree": 3, "disagree": 0}, "mean_difference": 0.833, "mean_absolute_difference_as_percent_of_the_mean_size": 25.2}}}, {"quantity": "the barrier to uniform reversal by the layered hexagonal structure, in meV per formula unit"}, {"quantity": "the barrier on the lowest free path found, in meV per formula unit"}, {"quantity": "the polarisation that reverses by the layered hexagonal structure, in μC/cm²", "methods_and_checks": ["DFT, from structures that the learned potential PET-MAD proposed. Each semilocal functional has its own relaxations, and any other method is a single point on those of r²SCAN+rVV10. The nearest checks against measurements follow, for r²SCAN+rVV10. The polarisation, against the remanent one of AlScN, AlBN, AlYN, AlGdN, GaScN and ZnMgO films: 7% off on 15 values (mark 10%); the changes are 37% off; 6 of 6 go the right way. This met our marks."], "agreement": {"margin": 0.3, "all methods": {"on_each_pair's_order": {"agree": 2, "disagree": 1}}, "r²SCAN against r²SCAN+rVV10": {"on_each_pair's_order": {"agree": 3, "disagree": 0}, "mean_difference": 1.43, "mean_absolute_difference_as_percent_of_the_mean_size": 1.4}, "PBEsol against r²SCAN+rVV10": {"on_each_pair's_order": {"agree": 2, "disagree": 0, "too_close_to_tell": 1}, "mean_difference": -3.03, "mean_absolute_difference_as_percent_of_the_mean_size": 2.9}}}]}